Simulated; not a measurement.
{"formula": "CsAgNpS3", "space_group": "Cmcm", "property": "vacancy", "of": {"defect": "Ag vacancy", "charge": 0}, "method": {"name": "r²SCAN+rVV10 supercell, relaxed in a fixed cell", "program": "dft", "known_error": "In 25 pure metals the vacancy's energy was 0.3 eV from the measured one on average and up to 1.1 eV off, and five vacancies other than O's in compounds with a gap were 0.2 to 1.1 eV too low; no alloy or metallic compound was checked, and of magnetic compounds only two oxides, whose O vacancies were 0.3 and 0.9 eV too high."}, "notes": ["It is in a ferromagnetic supercell of 60 atoms that repeats every 10.5 Å.", "In the compound the chemical potential of Ag is at most its element's, and wherever it is lower, the vacancy costs less by as much.", "Only the neutral defect was calculated, though in a crystal with a gap a charged one may cost less.", "The values leave out spin–orbit coupling.", "The remaining notes are on the crystal's structure and ground state.", "A partly filled 5f shell has several states in r²SCAN, and a calculation can end in one that is up to 0.1 eV per atom above the lowest, with another gap and another ranking of the magnetic orders.", "The ground state's moments on neptunium are the spins alone, without the orbital moments that spin–orbit coupling brings. The real moments on neptunium, and their order, may be quite different, or they may vanish.", "r²SCAN puts the filled 5f levels of neptunium too high and the empty ones too low, so the real gap may be much wider than r²SCAN's.", "r²SCAN+rVV10 can choose the wrong magnetic order, or give one to a crystal that really has none."], "caution": "Some of these results are doubtful; see the notes after them.", "structure": {"cell": {"a": 4.102, "b": 15.105, "c": 10.474}, "sites": [["Cs", "4c", 0, 0.2589, 0.25], ["Ag", "4c", 0, 0.5447, 0.25], ["Np", "4a", 0, 0, 0], ["S", "4c", 0, 0.9456, 0.25], ["S", "8f", 0, 0.383, 0.5382]], "relaxed_in": "r²SCAN+rVV10", "starting_structure": "a measured one from the Crystallography Open Database"}, "values": {"formation_energy_with_its_atom_put_in_its_element_eV": 1.29, "the_same_with_no_atom_moved_eV": 1.49, "element_as": "fcc Ag (space group Fm-3m)", "change_of_net_moment_muB": -1.0}, "ground_state": {"method": "r²SCAN+rVV10", "program": "dft", "energy_above_hull_meV_per_atom": 0, "magnetic_order": "ferromagnetic", "kind_of_order_is_decided_in_this_method": false}, "notes_on_the_results": {"notes": ["Relaxing moves the nearest atoms: 4 S by 0.10 Å inwards on average.", "The crystal's gap in r²SCAN+rVV10 is 0.91 eV, and the vacancy leaves 1.0 empty states about 0.1 eV above the valence band.", "A learned potential (PET-OMat) gave DFT its first guess, and found no other low minimum by pushing the atoms around this vacancy.", "The supercell may have ended in another state of the 5f electrons than the perfect crystal, which would shift this energy.", "The remaining notes are on the crystal's structure and ground state.", "The magnetic order is undecided, since the lowest states are too close to rank with confidence."]}, "run_times": {"this_property": ["The learned potential PET-OMat, relaxations of a supercell with a vacancy (59 atoms, 1 defect position): 35 s on 16 vCPUs (AMD EPYC).", "r²SCAN+rVV10 relaxation in a fixed cell, 2 runs (8 k-points, spin-polarised, 4 steps): 9.7 min (59 atoms) and 24 min (60 atoms) on 16 vCPUs.", "r²SCAN+rVV10 single point, 4 runs (spin-polarised): from 2.2 min (12 atoms, 120 k-points) to 15 min (59 atoms, 24 k-points) on 16 vCPUs, summing to 33 min.", "r²SCAN+rVV10 single point (12 atoms, 40 k-points, spin-polarised): 7.9 min on 4 vCPUs (Intel Xeon).", "Together these used 18 vCPU-hours.", "Its runs, timed or not, include those on the perfect crystal, but not any shared ones behind its element's energy."]}}